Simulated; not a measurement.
{"formula": "Ti2MnFe", "space_group": "P4/mmm", "property": "optical response and colour of a metal", "method": {"name": "r²SCAN", "program": "dft", "known_error": "In our tests on 21 metals, its reflectance near 633 nm missed the measured one by 4 percentage points in the median, but by 19 to 28 in copper, TiN and AuAl₂, and in an earlier test by 38 in VN."}, "notes": ["The spectrum is that of independent particles, without local fields or spin–orbit coupling. The free electrons' damping isn't calculated, but taken as 0.1 eV. The transitions between bands are smeared by 0.1 eV, and their lifetimes, which would smooth peaks and dips, are left out.", "A reflectance is a flat surface's at normal incidence, and the colour is that of its mirror reflection in daylight. They and ε are means over polarisations. The film is free-standing and has that mean ε, and the sunlight is AM1.5G. The sphere is far smaller than the wavelength, and a value for a range is a mean over photon energy. The dip is the lowest clear local minimum from 390 to 750 nm, and its place is only rough.", "These are the figures of the magnetic order that is given, and can change much with that order. The plasma energy and colour can be far off if the moments are false.", "The lowest plasmon is taken as the first energy at which ε₁ rises through zero with an ε₂ under 2, or under 5 if that zero is sharp. The strongest peak of energy loss can lie far higher. Over 8 eV ε₁ often grazes zero, so the plasmon can be many eV wide, and another zero could have counted. Its energy hasn't been tested against measurement.", "The remaining notes are on the crystal's structure and ground state.", "r²SCAN puts the magnetic metals Cr, Fe and Co too low in energy beside many of their compounds, so one that has been made can seem unstable, most of all where that element is among its competing phases.", "r²SCAN can give a metal moments that are too large, or that the real one lacks, and can choose the wrong order."], "caution": "The crystal's structure or ground state is in some doubt; see the notes after the results.", "structure": {"cell": {"a": 4.197, "c": 2.959}, "sites": [["Ti", "2e", 0, 0.5, 0.5], ["Mn", "1a", 0, 0, 0], ["Fe", "1c", 0.5, 0.5, 0]], "relaxed_in": "r²SCAN", "starting_structure": "a calculated one from the Open Quantum Materials Database"}, "values": {"unscreened_plasma_energy_of_free_electrons_eV": 4.83, "least_unscreened_plasma_energy_over_polarisations_eV": 4.77, "polarisation_of_plasmon_and_onset": "none, as they are those of the mean ε", "lowest_plasmon_eV": 10.23, "interband_onset_eV": null, "reflectance_percent": {"450 nm": 54, "550 nm": 53, "633 nm": 51, "650 nm": 51}, "permittivity_at_633_nm": {"ε1": 9.9, "ε2": 23}, "dip_in_reflectance": {"wavelength_nm": 650, "reflectance_percent": 51}, "interband_ε2": {"0.5 eV": 49, "0.75 eV": 35, "1 eV": 25, "1.25 eV": 25, "1.5 eV": 23, "2 eV": 23, "3 eV": 25, "5 eV": 13}, "colour_CIELAB": {"L*": 78, "a*": 0, "b*": -1, "C*": 1}, "sunlight_absorbed_by_an_opaque_piece_percent": 43, "daylight_through_a_10_nm_film_percent": 18, "width_of_hyperbolic_range_eV": 0.0, "absorption_of_a_small_sphere_in_water_um2_per_um3": {"400 to 700 nm": 8.9, "700 to 1350 nm": 5.2}, "mean_interband_ε2_from_800_to_2500_nm": 30}, "ground_state": {"method": "r²SCAN", "program": "dft", "energy_above_hull_meV_per_atom": 18, "magnetic_order": "ferrimagnetic", "kind_of_order_is_decided_in_this_method": false}, "notes_on_the_results": {"notes": ["The free electrons' plasma energy is 4.83 eV (4.8 across c and 4.9 along c). The mean ε₁ first rises through zero at 1.11 eV, but with an ε₂ of 26 that is too damped to count as a plasmon. The lowest zero that is sharp, or has little loss, is the plasmon at 10.23 eV.", "Up to 8 eV, the mean ε₂ of the transitions between bands has a local peak of 3.7 at 7.3 eV. It is already over 1 at 0.3 eV, the lowest energy that is looked at, so no onset is given. A clear window, in which it stays under 1 just above the plasmon, is looked for only where the plasmon lies under 5 eV.", "At 633 nm, depending on the polarisation, it reflects 50% across c and 54% along c, a contrast of 4 points.", "The absorption of a small sphere of it in water has no strong, clear peak between 0.5 and 5 eV, but rises to 31 μm² per μm³ by 5 eV. The sphere's plasmon needs ε₁ near −3.5 and a small ε₂.", "From 1.09 eV to 1.18 eV, ε₁ is negative for one polarisation and positive for another. But to count as hyperbolic it has to be larger in size than ε₂ in both, and no such range is 0.05 eV wide. Within that stretch it comes nearest at 1.12 eV, where ε is 1.6 + 26i across c and −1.7 + 26i along c.", "The remaining notes are on the crystal's structure and ground state.", "The magnetic order is undecided, since the lowest states are too close to rank with confidence."]}, "run_times": {"this_property": ["r²SCAN single point with independent-particle optics (4 atoms, 3,872 k-points, 1,936-point k-mesh for the optics, 66 bands, k·p interpolation between the k-points, spin-polarised): 2.2 min on 4 vCPUs (Intel Xeon)."]}}